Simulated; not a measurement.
{"fragment": "SiH2Cl", "formula": "SiH2Cl", "covered_by": "I*, 8 in the cell, or 5.9 a nm²", "face": "Mo₃Si(110)", "about": "Part of a network of reactions for the thermal atomic layer deposition of Mo3Si on itself. The slab was cut from the crystal at rev-vdW-DF2's lattice (a = 4.891 Å), and is 6.7 Å thick, with its lowest 44% of atoms held and Si outermost. In rev-vdW-DF2 it had the lowest surface energy of 15 endings of 5 low-index faces that aren't polar, each in its smallest cell, at chemical potentials midway between those of the film's equilibria with its two neighbouring solids. In rev-vdW-DF2's tests of this slab with Cl, CO and an adatom, a finer k-mesh than the energies' moved an energy of adsorption by up to 0.008 eV (0.5%), a wider cell (where the site was the same) by 0.005 eV (0.3%), and more held layers by 0.05 eV (3.1%), where the percentages are of those energies' mean size.", "method": "Plane-wave PAW DFT in our DFT code. rev-vdW-DF2 made the structures and vibrations, from starts that learned potentials proposed, and r²SCAN+rVV10, optB88-vdW and RPBE are single points on those structures. optB88-vdW is close kin to rev-vdW-DF2, so their agreement shows little. RPBE has no dispersion, so it binds large fragments too weakly, to the slab and to each other. A star marks what is adsorbed. Energies are electronic, with no zero-point energy unless they say so. PET-MAD ran with D3 dispersion. The slab is Mo48Si24, with its lowest 32 atoms held, in a cell of 1.35 nm² by 22.5 Å, with a dipole correction. Its k-mesh is 2×2 shifted for structures and 3×3 shifted for energies, which are extrapolated from a Gaussian smearing of 0.2 eV. Each energy had a search for lower electronic states. rev-vdW-DF2's also tested for a magnet, and the other methods have spin only where it found one. In a bond or a structure the slab's atoms are marked (s) and the layer's (l), and z is from the slab's highest atom under the layer alone. Atoms count as bonded within 1.22 times the sum of their covalent radii plus 0.1 Å, and hollows of different stacking aren't told apart. Wavenumbers are with the slab held still, so by the reduced mass the stretch of a bond to one of its atoms is too low, by up to about half where that atom is much the lighter. The layer is held still too, so the stretch of a heavy atom's bond to one of its light atoms can be several times too low. The layer's copies are spectators, and whatever the equation names is added to them. Every structure has that same count, which stay whole on the slab but are arranged anew, and its energy is taken against the layer alone, as its own search arranged it, which needn't be the lowest way. What is added can squeeze the spectators into the rest of a small cell, which can cost more than on a wide face at this coverage. Only a metal atom that is added, bare or in a complex, may bond to spectators, and not if one of its ligands is their like. Any other bond to one counts as another species, and so as another step. Whether such a layer would form, or last at a process's temperature, isn't tested here.", "the_layer_alone_in_rev-vdW-DF2": {"copies_by_their_bonds": {"I to 1 Mo and 1 Si": 8}}, "known_errors": ["Against 9 binding energies of H, O and small molecules on Ru, Rh and Ir, derived from measurements, the mean absolute error was 0.33 eV (29% of the mean size) in rev-vdW-DF2, 0.49 (43%) in r²SCAN+rVV10, 0.33 (29%) in optB88-vdW and 0.29 (25%) in RPBE. In rev-vdW-DF2, all of them were too strong. RPBE's error is mostly that of NH₃ and two alkanes, which it binds too weakly or not at all. In rev-vdW-DF2, 7 differences between them of over 0.2 eV (0.61 on average) were 25% off, and 100% had the right sign. So rev-vdW-DF2 missed our pass mark (0.2 eV and 25%, with differences under 50% off and 85% right in sign). Trends between faces are barely tested. No measured case had a halogen, a precursor or a large ligand, or was on Mo or a compound.", "That check is of clean faces. Among spectators only two values were checked, water's binding among O on Ru and CO's barrier to burning among O on Rh (with 0.44 of a layer, against the measured 0.5), and the mean absolute error was 0.18 eV (20% of the mean size) in rev-vdW-DF2, 0.33 (37%) in r²SCAN+rVV10, 0.18 (21%) in optB88-vdW and 0.27 (30%) in RPBE. These are too few for a pass.", "A lower arrangement may exist. A fragment that is no step's reactant has seldom had such a start.", "Of 161 random states and tops on covered faces, a search twice as long from another seed found one lower by over 0.1 eV for 29 (18%), by 1.12 eV at most, and only a higher one for 25. It found one for 1 of the 2 that had none.", "In 14 random cases with no spin in the narrower cells, VASP's r²SCAN+rVV10 gave the saddles' heights over their two ends within 0.008 eV of this program's on average (1.0% of their mean size), and 0.04 eV at worst."], "search": "The learned potential PET-MAD relaxed 64 starts, and then 32 changes to the lowest. Some were set aside, as it bonded to a spectator (30 starts); a spectator rose out of contact with the slab (2 starts); two spectators came within bonding distance (2 starts); it broke up (1 start). Another learned potential relaxed the lowest again. DFT relaxed 5 of the proposed structures.", "reaction": "SiH4(g) + HCl(g) → SiH2Cl* + 1.5 H2(g)", "its_energy_eV": {"covered": {"rev-vdW-DF2": -0.38, "r²SCAN+rVV10": -0.35, "optB88-vdW": -0.34, "RPBE": 0.69, "range": "1.07 eV, 243% of their mean size (0.04 eV without RPBE)", "signs": "differ, but only by RPBE's"}, "clean": {"rev-vdW-DF2": -1.98, "r²SCAN+rVV10": -2.02, "optB88-vdW": -1.93, "RPBE": -1.35}}, "rise_from_the_clean_face_eV": {"rev-vdW-DF2": 1.6, "r²SCAN+rVV10": 1.67, "optB88-vdW": 1.59, "RPBE": 2.04, "range": "0.45 eV, 26% of their mean size (0.08 eV without RPBE)", "signs": "agree"}, "in_rev-vdW-DF2": {"bonded": "Si to 1 Mo and 1 Si; H to 1 Mo", "bonded_on_the_clean_face": "Si to 2 Mo and 2 Si; H to 1 Mo", "bonds_to_the_slab_Å": {"Si1–Si(s)": [2.3], "Si1–Mo(s)": [2.75], "H2–Mo(s)": [1.86]}, "own_bonds_Å": {"Si1–H2": 1.62, "Si1–H3": 1.48, "Si1–Cl4": 2.07}, "bader_charge_e": -0.18, "bader_charges_e": {"Si1": 1.77, "H2": -0.59, "H3": -0.63, "Cl4": -0.74}, "work_function_eV": {"the_layer_alone": 4.83, "with_it": 5.05}, "wavenumbers_cm-1": "57 95 121 184 295 477 508 653 737 1394 1461 2179", "to_the_nearest_spectators_Å": ["H3–I(l) 3.10", "H2–I(l) 3.21", "Cl4–I(l) 3.54"], "structure_Å": "Si1 0.00 0.00 1.76; H2 1.53 0.05 1.26; H3 -0.34 -1.41 2.06; Cl4 0.25 0.93 3.60; Mo(s) 1.40 0.15 -0.60; Si(s) -1.09 1.04 0.03; I(l) 0.25 -4.46 2.10; I(l) 4.25 1.52 2.13; I(l) 0.10 4.15 2.13"}, "run_times": ["a search for a fragment's layers with the learned potential PET-MAD (84 atoms): 1,198 s on 16 vCPUs (AMD EPYC).", "anneals by molecular dynamics, and relaxations with a learned potential, and not DFT (80 atoms): 90 s on one shared H100.", "relaxations with a learned potential, and not DFT, 2 runs (80 to 84 atoms): 1 to 2 s each on one shared H100.", "rev-vdW-DF2 relaxation of a slab in our DFT code, 8 runs (80 to 84 atoms): 57 to 217 s each on 16 vCPUs (AMD EPYC, Intel Xeon).", "rev-vdW-DF2 single point on a slab in our DFT code, with a search for lower electronic states, 3 runs (80 to 84 atoms): 39 to 391 s each on 16 vCPUs (AMD EPYC, Intel Xeon).", "a search for a fragment's poses with the learned potential PET-MAD (76 atoms): 143 s on 16 vCPUs (AMD EPYC).", "a search for a fragment's poses among spectators with the learned potential PET-MAD (84 atoms): 241 s on 16 vCPUs (AMD EPYC).", "r²SCAN+rVV10 single point on a slab in our DFT code, with a search for lower electronic states, 2 runs (80 to 84 atoms): 170 to 253 s each on 16 vCPUs (AMD EPYC, Intel Xeon).", "optB88-vdW single point on a slab in our DFT code, with a search for lower electronic states, 2 runs (80 to 84 atoms): 84 to 91 s each on 16 vCPUs (AMD EPYC, Intel Xeon).", "RPBE single point on a slab in our DFT code, with a search for lower electronic states, 2 runs (80 to 84 atoms): 51 to 57 s each on 16 vCPUs (AMD EPYC, Intel Xeon).", "rev-vdW-DF2 force constants of an adsorbate by finite differences in our DFT code (84 atoms): 637 s on 16 vCPUs (Intel Xeon)."]}